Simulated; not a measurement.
{"formula": "YAu2ZnAl", "space_group": "I-4m2", "property": "Bader charges", "method": {"name": "r²SCAN, with Bader's analysis of the density", "program": "our DFT code", "known_error": "In our tests on over 100 crystals, our DFT code's and VASP's mean charges of an element differed by 0.01 e in the median, and by about 0.3 e at most, in perchlorates, where our DFT code's match a calculation with all the electrons."}, "notes": ["A Bader charge is not an oxidation state: in a salt it's usually smaller, and in an alloy it also counts how the atoms share the space.", "Our own script averages the atoms' charges, and gives any maximum of the density on a bond between two like atoms of a non-metal or metalloid to those atoms.", "Electrons between the atoms, as in an electride, count as an atom's unless the density has a maximum there.", "The values leave out spin–orbit coupling."], "values": {"mean_charges_e": {"Y": 1.85, "Au": -1.85, "Zn": 0.2, "Al": 1.66}, "mean_basin_volumes_Å3": {"Y": 15.8, "Au": 28.8, "Zn": 14.7, "Al": 8.9}}, "structure": {"cell": {"a": 3.973, "c": 12.303}, "sites": [["Y", "2a", 0, 0, 0], ["Au", "4e", 0, 0, 0.3883], ["Zn", "2c", 0, 0.5, 0.25], ["Al", "2d", 0, 0.5, 0.75]], "relaxed_in": "r²SCAN", "starting_structure": "a calculated one from the Alexandria database"}, "ground_state": {"method": "r²SCAN", "program": "our DFT code", "energy_above_hull_meV_per_atom": 29, "magnetic_order": "none"}, "run_times": {"this_property": ["Our DFT code, r²SCAN single point with Bader charges (5 atoms, 972 k-points): 20 s on 4 vCPUs (AMD EPYC)."]}}